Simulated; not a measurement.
{"formula": "BaSr2In2Sb4", "space_group": "C2/m", "property": "optical response and colour of a metal", "method": {"name": "r²SCAN+rVV10", "program": "dft", "known_error": "In our tests on 21 metals, its reflectance near 633 nm missed the measured one by 4 percentage points in the median, but by 19 to 28 in copper, TiN and AuAl₂, and in an earlier test by 38 in VN."}, "notes": ["The spectrum is that of independent particles, without local fields or spin–orbit coupling. The free electrons' damping isn't calculated, but taken as 0.1 eV. The transitions between bands are smeared by 0.1 eV, and their lifetimes, which would smooth peaks and dips, are left out.", "A reflectance is a flat surface's at normal incidence, and the colour is that of its mirror reflection in daylight. They and ε are means over polarisations. The film is free-standing and has that mean ε, and the sunlight is AM1.5G. The sphere is far smaller than the wavelength, and a value for a range is a mean over photon energy. The dip is the lowest clear local minimum from 390 to 750 nm, and its place is only rough."], "caution": "Some of these results are doubtful; see the notes after them.", "values": {"unscreened_plasma_energy_of_free_electrons_eV": null, "polarisation_of_plasmon_and_onset": "none, as they are those of the mean ε", "lowest_plasmon_eV": null, "interband_onset_eV": null, "reflectance_percent": {"450 nm": 44, "550 nm": 42, "633 nm": 41, "650 nm": 41}, "permittivity_at_633_nm": {"ε1": 10, "ε2": 11}, "dip_in_reflectance": {"wavelength_nm": 670, "reflectance_percent": 41}, "interband_ε2": {"0.5 eV": 4.1, "0.75 eV": 5.3, "1 eV": 11, "1.25 eV": 18, "1.5 eV": 16, "2 eV": 11, "3 eV": 14, "5 eV": 7.6}, "colour_CIELAB": {"L*": 71, "a*": -2, "b*": -2, "C*": 3}, "sunlight_absorbed_by_an_opaque_piece_percent": 57, "daylight_through_a_10_nm_film_percent": 33, "width_of_hyperbolic_range_eV": 0.0, "absorption_of_a_small_sphere_in_water_um2_per_um3": {"400 to 700 nm": 11, "700 to 1350 nm": 2.9}, "mean_interband_ε2_from_800_to_2500_nm": 11}, "structure": {"cell": {"a": 17.25, "b": 4.651, "c": 8.105, "beta": 108.73}, "sites": [["Ba", "2a", 0, 0, 0], ["Sr", "4i", 0.1278, 0, 0.5513], ["In", "4i", 0.3309, 0, 0.0069], ["Sb", "4i", 0.2196, 0, 0.2253], ["Sb", "4i", 0.4808, 0, 0.3013]], "relaxed_in": "r²SCAN+rVV10", "starting_structure": "a calculated one from the Alexandria database"}, "ground_state": {"method": "r²SCAN+rVV10", "program": "dft", "energy_above_hull_meV_per_atom": 61, "magnetic_order": "none"}, "notes_on_the_results": {"notes": ["In this method it is a semimetal, whose few free carriers depend on how the Fermi level is smeared. Their plasma energy comes out about 1.1 eV (1.3 along b, 1.2 at 47° from c and 0.6 at 28° from a), which is too rough to count as a value, and the plasmon gets none either.", "Up to 8 eV, the mean ε₂ of the transitions between bands has local peaks of 18 at 1.3 eV and 16 at 2.6 eV. It is already over 1 at 0.3 eV, the lowest energy that is looked at, so no onset is given.", "At 633 nm, depending on the polarisation, the reflectance runs from 38 to 46%, a contrast of 8 points.", "The absorption of a small sphere of it in water has no strong, clear peak between 0.5 and 5 eV, but rises to 72 μm² per μm³ by 5 eV. The sphere's plasmon needs ε₁ near −3.5 and a small ε₂.", "From 3.41 eV to 4.39 eV, ε₁ is negative for one polarisation and positive for another, and that is the widest of several such stretches. But to count as hyperbolic it has to be larger in size than ε₂ in both, and no such range is 0.05 eV wide. Within that stretch it comes nearest at 3.73 eV, where ε is −4.1 + 14i at 36° from c and 3.7 + 13i at 18° from a."]}, "run_times": {"this_property": ["r²SCAN+rVV10 single point with independent-particle optics (9 atoms, 192 k-points, 96-point k-mesh for the optics, 156 bands, k·p interpolation between the k-points): 55 s on 16 vCPUs (AMD EPYC)."]}}